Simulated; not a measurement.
{"formula": "CaAgCu2F8", "space_group": "I-4", "property": "electric field gradients and quadrupole couplings", "method": {"name": "r²SCAN+U (U = 3 eV on Cu)", "program": "dft", "known_error": "In our tests on 74 crystals, none a known magnet or with a U, 83 quadrupole couplings lay typically 10% from the measured ones, but small ones can be far off, and in four salts with nearly degenerate d orbitals Fe's Mössbauer splittings were mostly 1.6 to 3 times too large."}, "notes": ["The gradients are for atoms at rest. Vzz is the tensor's principal value of largest size. A coupling is the size of eQVzz/h, for the isotope's tabulated quadrupole moment Q (Stone, IAEA, INDC(NDS)-0833, 2021). A site's number counts its element's sites in the structure's order.", "The gradients are those of the magnetic state, whose order, uneven filling of the orbitals or slight distortion can give a site a gradient or an asymmetry that the structure's symmetry forbids. Where it makes a site's atoms differ, the largest is given. An NQR line leaves out the hyperfine field of that order, which would split it.", "The remaining notes are on the crystal's structure and ground state.", "r²SCAN+U can choose the wrong magnetic order, or give one to a crystal that really has none.", "Where Cu is beyond divalent, the gap and the moments can be false: r²SCAN with a U gave both to LaCuO₃, whose films are paramagnetic metals (Wang et al., arXiv:2504.07369, 2025)."], "caution": "The crystal's structure or ground state is in some doubt; see the notes after the results.", "values": {"sites": {"Ag": {"Vzz_1e21_V_per_m2": -28.7, "asymmetry": 0.0}, "Ca": {"Vzz_1e21_V_per_m2": 3.93, "asymmetry": 0.0, "isotope": "43Ca", "quadrupole_coupling_size_MHz": 3.88, "highest_NQR_line_MHz": 0.831}, "Cu1": {"Vzz_1e21_V_per_m2": -19.1, "asymmetry": 0.0, "Vzz_axis": "along c", "isotope": "63Cu", "quadrupole_coupling_size_MHz": 101, "highest_NQR_line_MHz": 50.7}, "Cu2": {"Vzz_1e21_V_per_m2": -19.1, "asymmetry": 0.0, "Vzz_axis": "along c", "isotope": "63Cu", "quadrupole_coupling_size_MHz": 102, "highest_NQR_line_MHz": 50.9}, "F1": {"Vzz_1e21_V_per_m2": 12.3, "asymmetry": 0.58}, "F2": {"Vzz_1e21_V_per_m2": 8.53, "asymmetry": 0.32}}}, "structure": {"cell": {"a": 5.388, "c": 10.565}, "sites": [["Ag", "2a", 0, 0, 0], ["Ca", "2c", 0, 0.5, 0.25], ["Cu", "2b", 0, 0, 0.5], ["Cu", "2d", 0, 0.5, 0.75], ["F", "8g", 0.1612, 0.297, 0.4502], ["F", "8g", 0.163, 0.7894, 0.8032]], "relaxed_in": "r²SCAN+U (U = 3 eV on Cu)", "starting_structure": "a calculated one from the Alexandria database"}, "ground_state": {"method": "r²SCAN+U", "program": "dft", "energy_above_hull_meV_per_atom": 109, "magnetic_order": "ferrimagnetic", "kind_of_order_is_decided_in_this_method": false}, "notes_on_the_results": {"notes": ["By Löwdin's projections, Cu1's d orbitals hold 9.15 electrons, and dxy + dx²−y² − (dxz + dyz)/2 − dz² is −0.76, with z along the axis of Vzz; Cu2's d orbitals hold 9.15 electrons, and dxy + dx²−y² − (dxz + dyz)/2 − dz² is −0.77, with z along the axis of Vzz. These counts move charge from anions to cations, so they compare only between sites with like neighbours, and to about 0.03 electron. A positive imbalance makes Vzz more positive, but uneven p orbitals, which aren't counted, often outweigh it.", "The remaining notes are on the crystal's structure and ground state.", "The magnetic order is undecided, since the lowest states are too close to rank with confidence.", "The electrons with a U may settle in several states, and this is the lowest that a search found in this cell.", "The crystal has moments on Ag, which has no U, and in our tests on such compounds the gap in r²SCAN+U was typically a third of HSE06's."]}, "run_times": {"this_property": ["r²SCAN+U single point with electric field gradients (12 atoms, 256 k-points, spin-polarised): 68 s on 4 vCPUs (AMD EPYC).", "r²SCAN+U single point (12 atoms, 256 k-points, spin-polarised): 80 s on 4 vCPUs (AMD EPYC).", "Together these used 9.9 vCPU-minutes."]}}